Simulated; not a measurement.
{"formula": "Sr2In2O5", "space_group": "Ima2", "property": "spin–orbit splittings at the band edges", "method": {"name": "r²SCAN with spin–orbit coupling", "program": "dft", "known_error": "In our tests on 11 semiconductors with no atom heavier than tellurium, r²SCAN's split-off energies were typically 5% under the measured ones (in Carrier and Wei, arXiv:cond-mat/0403409), while its gaps are usually too narrow, and its spin splittings have had only one test against measurement (Sakano et al., arXiv:1205.3005)."}, "notes": ["The bands, and so the gap, were made self-consistent with spin–orbit coupling, with no atom moved.", "Coordinates of k are in the reciprocal axes of the conventional cell.", "The remaining notes are on the crystal's structure and ground state.", "The gap of an oxide of Zn, Cd, In or tetravalent Sn in r²SCAN is often half the real one."], "values": {"r²SCAN_gap_without_the_coupling_eV": 1.46, "r²SCAN_gap_with_the_coupling_eV": 1.46, "valence_top_at": "near k = (0.91, 0, 0)", "conduction_bottom_at": "Γ", "valence_spin_splitting_meV": 0, "valence_spin_splitting_coefficient_α_eV_Å": "under 0.05", "conduction_spin_splitting_meV": 0, "conduction_spin_splitting_coefficient_α_eV_Å": "under 0.05"}, "structure": {"cell": {"a": 15.86, "b": 6.066, "c": 5.836}, "sites": [["Sr", "8c", 0.107, 0.0251, 0], ["In", "4a", 0, 0, 0.4864], ["In", "4b", 0.25, 0.5634, 0.028], ["O", "4b", 0.25, 0.6177, 0.3858], ["O", "8c", 0.0162, 0.7441, 0.2403], ["O", "8c", 0.1385, 0.0781, 0.4435]], "relaxed_in": "r²SCAN", "starting_structure": "a measured one from the Crystallography Open Database"}, "ground_state": {"method": "r²SCAN", "program": "dft", "energy_above_hull_meV_per_atom": 47, "magnetic_order": "none"}, "notes_on_the_results": {"notes": ["Without the coupling, neither edge is a threefold level that lies clear of the other bands, so no split-off energy is given.", "Spins at the valence edge: the band's two branches lie within 1 meV of each other. Near the zone-boundary point k = (1, 0, 0) they have no splitting that is linear in k, or one with a coefficient under 0.05 eV Å.", "Spins at the conduction edge: the band's two branches lie within 1 meV of each other. Near Γ they have no splitting that is linear in k, or one with a coefficient under 0.05 eV Å."]}, "run_times": {"this_property": ["r²SCAN+SOC single point with band energies (18 atoms, 32 k-points, with a search for the band edges): 3.7 min on 16 vCPUs (AMD EPYC)."]}}